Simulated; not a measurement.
{"guest": "Al", "face": "CoSi(100)", "about": "Al in place of Co, from the face inwards. That bears on whether it gathers at the face of a growing film of CoSi, or is buried in it. The face was cut from the crystal with a = 4.42 Å, with Co and Si outermost. In r²SCAN+rVV10 a thinner clean slab has a lower magnetic state, which isn't used.", "method": "Plane-wave PAW DFT in VASP 6.6.1, with its usual datasets at 450 eV. rev-vdW-DF2 made the structures, from the proposals of the learned potential PET-MAD. RPBE, BEEF-vdW and r²SCAN+rVV10 are single points on those, with all lengths scaled to each one's own lattice. The face is an ideal one, in a small cell with no other defect, and energies are electronic unless they say otherwise. The slab is Co40Si40, 9.7 Å thick with its lowest 24 atoms held, in a cell of 0.78 nm² by 23.3 Å. Its k-mesh is 3×3 for structures and 4×4 shifted for energies, which are extrapolated from a Gaussian smearing of 0.2 eV, and have a dipole correction. The slab's runs have no spin, and each state was tested for a magnet from one start in rev-vdW-DF2. Against rev-vdW-DF2's, lengths are +0.9% in RPBE, +0.3% in BEEF-vdW, -0.9% in r²SCAN+rVV10. The guest is counted from solid Al, and the atom that it replaces from ferromagnetic solid Co, which needn't be in equilibrium with this compound.", "search": "One Co atom was replaced in each of 4 of its planes. At each site, PET-MAD relaxed 32 starts up to 1.5 Å off the site, and DFT the lowest one or two that stayed within 2.4 Å of it and left the other atoms on theirs. Any structure in which whole planes of the film had slid was set aside, even if lower, since these values are for the unfaulted film. The guest may be lower between the atoms, on top of the face, or where a neighbour has filled the site, none of which is sought here, and nor is any barrier.", "known_errors": ["Our check against measurements, mostly quoted ones, had only lone atoms in pure metals, with no halogen and only two on a lattice site. It added the interstitials' zero-point energies. For the deepest H's energy against the enthalpy of solution in the bulk, in 14 cases (H), rev-vdW-DF2 was off by a mean 0.11 eV (24% of their mean size), and by 21% in the changes between them, which met our mark. The first figure is 42% in RPBE, 52% in BEEF-vdW and 23% in r²SCAN+rVV10. For the face's state against the deepest, beside the enthalpy of segregation, in 15 cases (C, S, Si and H), rev-vdW-DF2 was off by a mean 0.29 eV (23% of their mean size), and by 56% in the changes between them, which missed our mark. The first figure is 25% in RPBE, 25% in BEEF-vdW and 30% in r²SCAN+rVV10. Those on a lattice site were off by 0.70 eV (50%) and 0.75 eV (79%), against measurements that we had marked beforehand as weak.", "In random samples, the differences between a case's states and tops moved by a mean 0.01 eV (1% of their mean size) and at most 0.10 eV, in 174 cases, with two more k-points each way in rev-vdW-DF2. Lone atoms' formation energies then moved by a mean 0.01 eV (1% of their mean size) and at most 0.14 eV, in 171 cases. The Bader charges' grid wasn't tested.", "Our DFT code, a second code with its own datasets, differed on the energies between states and tops by a mean 0.02 eV (1% of their mean size) and at most 0.14 eV, in 122 cases, and in r²SCAN+rVV10 by a mean 0.02 eV (1% of their mean size) and at most 0.15 eV, in 122 cases. It didn't repeat the formation energies.", "On lattice sites, a larger slab moved those differences in rev-vdW-DF2 by a mean 0.11 eV (13% of their mean size) and at most 0.53 eV, in 18 cases, and the formation energies by a mean 0.09 eV (5% of their mean size) and at most 0.59 eV, in 20 cases.", "Between the atoms, a larger slab moved those differences in rev-vdW-DF2 by a mean 0.08 eV (4% of their mean size) and at most 0.37 eV, in 9 cases, and the formation energies by a mean 0.05 eV (4% of their mean size) and at most 0.20 eV, in 9 cases.", "With three times the starts, on the same potential, 1 of 119 states and 1 of 15 tops were new or over 0.05 eV lower."], "sites": [{"site_under_the_outermost_atoms_Å": 0.1, "the_guest_lies": "in the site", "formation_energy_eV": {"rev-vdW-DF2": 0.32, "RPBE": 0.44, "BEEF-vdW": 0.4, "r²SCAN+rVV10": 0.17, "range": "0.27 eV, 81% of their mean size", "signs": "agree"}, "energy_over_that_at_4.3_Å_eV": {"rev-vdW-DF2": -1.33, "RPBE": -1.13, "BEEF-vdW": -1.2, "r²SCAN+rVV10": -1.42, "range": "0.29 eV, 23% of their mean size", "signs": "agree"}, "in_rev-vdW-DF2": {"move_off_the_site_Å": 0.38, "height_over_the_clean_face's_outermost_atoms_Å": 0.29, "nearest_neighbours_Å": {"Si": [2.44, 2.5, 2.58, 2.64, 2.74], "Co": [2.59, 2.76, 2.8]}, "bader_charge_e": 1.41, "largest_move_of_a_film_atom_Å": 0.21, "it_and_its_neighbours_Å": "Al 0.00 0.00 0.29; Si -2.20 -0.18 -0.75; Si 1.03 2.27 0.09; Si 2.39 -0.15 -0.69; Co -1.20 2.03 -0.79; Si 1.00 -2.42 0.03; Si 0.15 -1.03 -2.25; Co -1.15 -2.24 -0.83; Co 1.00 1.11 -2.08"}}, {"site_under_the_outermost_atoms_Å": 0.9, "the_guest_lies": "beside or over the vacancy, rather than in it", "formation_energy_eV": {"rev-vdW-DF2": 0.66, "RPBE": 0.77, "BEEF-vdW": 0.84, "r²SCAN+rVV10": 0.57, "range": "0.27 eV, 38% of their mean size", "signs": "agree"}, "energy_over_that_at_4.3_Å_eV": {"rev-vdW-DF2": -0.99, "RPBE": -0.8, "BEEF-vdW": -0.76, "r²SCAN+rVV10": -1.02, "range": "0.26 eV, 29% of their mean size", "signs": "agree"}, "in_rev-vdW-DF2": {"move_off_the_site_Å": 1.41, "height_over_the_clean_face's_outermost_atoms_Å": 0.55, "nearest_neighbours_Å": {"Si": [2.43, 2.47, 2.68, 2.74], "Co": [2.5, 2.59]}, "bader_charge_e": 1.48, "largest_move_of_a_film_atom_Å": 0.27, "it_and_its_neighbours_Å": "Al 0.00 0.00 0.55; Si 2.36 0.08 -0.03; Si -2.45 0.05 0.19; Co 1.30 -2.05 -0.05; Co 1.29 2.16 -0.07; Si -0.89 -2.25 -0.59; Si -0.85 2.28 -0.71"}}, {"site_under_the_outermost_atoms_Å": 3.0, "the_guest_lies": "in the site", "formation_energy_eV": {"rev-vdW-DF2": 1.24, "RPBE": 1.19, "BEEF-vdW": 1.24, "r²SCAN+rVV10": 1.13, "range": "0.11 eV, 9% of their mean size", "signs": "agree"}, "energy_over_that_at_4.3_Å_eV": {"rev-vdW-DF2": -0.42, "RPBE": -0.38, "BEEF-vdW": -0.36, "r²SCAN+rVV10": -0.46, "range": "0.10 eV, 25% of their mean size", "signs": "agree"}, "in_rev-vdW-DF2": {"move_off_the_site_Å": 0.18, "height_over_the_clean_face's_outermost_atoms_Å": -2.89, "nearest_neighbours_Å": {"Co": [2.48, 2.52, 2.61, 2.62, 2.72, 2.79], "Si": [2.48, 2.51, 2.53, 2.53, 2.55, 2.57, 2.74]}, "bader_charge_e": 2.0, "largest_move_of_a_film_atom_Å": 0.35, "it_and_its_neighbours_Å": "Al 0.00 0.00 -2.89; Co 0.88 -1.24 -0.93; Si -2.35 0.02 -2.09; Si -1.40 -1.43 -4.42; Co -1.21 2.07 -2.14; Si 0.89 -2.36 -2.95; Si 0.94 2.35 -2.94; Si 0.02 0.82 -5.30; Si 2.43 0.01 -2.05; Co -1.28 -2.16 -2.18; Co 2.08 0.85 -4.24; Co -2.16 0.82 -4.31; Si 0.01 0.92 -0.31; Co 0.87 -1.34 -5.18"}}, {"site_under_the_outermost_atoms_Å": 4.3, "the_guest_lies": "in the site", "formation_energy_eV": {"rev-vdW-DF2": 1.65, "RPBE": 1.57, "BEEF-vdW": 1.6, "r²SCAN+rVV10": 1.59, "range": "0.08 eV, 5% of their mean size", "signs": "agree"}, "in_rev-vdW-DF2": {"move_off_the_site_Å": 0.04, "height_over_the_clean_face's_outermost_atoms_Å": -4.31, "nearest_neighbours_Å": {"Si": [2.47, 2.48, 2.49, 2.51, 2.56, 2.57, 2.58], "Co": [2.54, 2.57, 2.61, 2.64, 2.65, 2.66]}, "bader_charge_e": 2.05, "largest_move_of_a_film_atom_Å": 0.21, "it_and_its_neighbours_Å": "Al 0.00 0.00 -4.31; Si -1.42 1.42 -2.87; Si -2.31 -0.02 -5.22; Si 0.88 2.33 -4.36; Si 0.03 -0.86 -1.96; Co 2.06 -0.88 -3.11; Si 0.93 -2.39 -4.37; Si 2.39 -0.03 -5.26; Co -1.22 -2.08 -5.21; Si 0.02 -0.91 -6.73; Co 0.90 1.24 -6.43; Co 0.86 1.31 -2.19; Co -2.17 -0.85 -3.04; Co -1.28 2.16 -5.20"}}], "doubts": ["Some of these results are doubtful; see the notes after them."], "notes_on_the_results": {"doubts": ["The clean slab may be a magnet, as its test with spin gave no usable energy."]}, "run_times": ["rev-vdW-DF2 single points on a crystal at several volumes in VASP, 3 runs (1 to 8 atoms): 364 to 525 s each on 16 vCPUs (AMD EPYC).", "RPBE single points on a crystal at several volumes in VASP, 3 runs (1 to 8 atoms): 19 to 93 s each on 16 vCPUs (AMD EPYC).", "BEEF-vdW single points on a crystal at several volumes in VASP, 3 runs (1 to 8 atoms): 347 to 598 s each on 16 vCPUs (AMD EPYC).", "r²SCAN+rVV10 single points on a crystal at several volumes in VASP, 3 runs (1 to 8 atoms): 100 to 354 s each on 16 vCPUs (AMD EPYC).", "a search with the learned potential PET-MAD, 5 runs (80 atoms): 70 to 114 s each on 16 vCPUs (AMD EPYC).", "rev-vdW-DF2 relaxation of a slab in VASP, with the learned potential PET-MAD choosing the steps, 7 runs (80 atoms): 696 to 1,347 s each on 16 vCPUs (AMD EPYC, Intel Xeon).", "rev-vdW-DF2 single point on a slab in VASP, with Bader's charges by critic2, 6 runs (80 atoms): 543 to 1,453 s each on 16 vCPUs (AMD EPYC).", "RPBE, BEEF-vdW and r²SCAN+rVV10 single points on a slab in VASP, 5 runs (80 atoms): 2,099 to 3,887 s each on 16 vCPUs (AMD EPYC, Intel Xeon).", "rev-vdW-DF2 test for spin in VASP, 5 runs (80 atoms): 2,670 to 7,568 s each on 16 vCPUs (AMD EPYC, Intel Xeon)."]}